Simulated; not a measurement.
{"formula": "PrNi2Si2", "space_group": "I4/mmm", "property": "orbital make-up of the electronic states", "method": {"name": "r²SCAN, with Löwdin's projections of the states", "program": "our DFT code", "known_error": "In our tests on 61 crystals, our DFT code and VASP agreed within 0.05 eV on a centre and 1 point on a share nine times in ten, but another choice of orbitals often changes a share by 10 to 60% of itself, and typically moves a centre by 0.1 eV, or by 0.3 for an early metal's d and 0.7 for a metal's p."}, "notes": ["Our DFT code projects the states on free atoms' orbitals, made orthogonal by Löwdin's method, and our own script averages over energy, so counts and shares are approximate.", "A shell's centre is the mean energy of the middle 80% of its filled states, over all its element's atoms, and its marks are the means around their 10% and 90% points. Its count includes its share of the bonds, so a formally empty shell has one too.", "Energies are from the Fermi level, and states are counted down to −12 eV, or −17 for Pr 5d and Si 3p. A shell may have gaps between its marks, so its centre is a mean and needn't be a level. Weight in a distant band can pull a mark far out, and the centre too.", "Densities of states are of both spins, and are converged to about 5%, except beside narrow peaks and in dips. Those at the Fermi level are averaged over about 0.1 eV, so beside a steep edge they take in its tail.", "The rest of the states lies in shells that aren't named, such as most elements' outer s, or in no orbital, as between the atoms. Most metals' empty p shells aren't projected on, so their neighbours' counts and shares take in part of that weight.", "The d shell of Pr is wide enough to take in part of the neighbours' states, so its weight in the filled states and at the Fermi level can be too high.", "The remaining notes are on the crystal's structure and ground state.", "Pr is calculated as trivalent, with its 4f electrons held in the core, so their moment and levels are left out. Its PAW file is pslibrary's, regenerated with an added f projector that was set by agreement with VASP."], "structure": {"cell": {"a": 4.053, "c": 9.642}, "sites": [["Pr", "2a", 0, 0, 0], ["Ni", "4d", 0, 0.5, 0.25], ["Si", "4e", 0, 0, 0.3669]], "relaxed_in": "r²SCAN", "starting_structure": "a measured one from the Crystallography Open Database"}, "values": {"filled_shells": {"Pr 5d": {"electrons_per_atom": 2.4, "centre_eV": -2.73, "lower_mark_eV": -7.9, "upper_mark_eV": -0.3}, "Ni 3d": {"electrons_per_atom": 8.9, "centre_eV": -2.18, "lower_mark_eV": -3.6, "upper_mark_eV": -0.8}, "Si 3p": {"electrons_per_atom": 3.0, "centre_eV": -3.3, "lower_mark_eV": -5.8, "upper_mark_eV": -0.8}}, "states_at_the_fermi_level_per_eV_per_atom": 0.62, "mean_states_per_eV_per_atom_in_ranges_from_the_fermi_level": {"−1.5 to 0 eV": 0.73, "−0.3 to 0 eV": 0.83, "0 to 0.3 eV": 0.51, "0 to 1.5 eV": 0.34}, "shares_at_the_fermi_level_percent": {"Ni 3d": 48, "Pr 5d": 22, "Si 3p": 22, "the rest": 8}, "states_at_the_fermi_level_per_eV_per_atom_of_its_element": {"Pr 5d": 0.7, "Ni 3d": 0.75, "Si 3p": 0.33}}, "ground_state": {"method": "r²SCAN", "program": "our DFT code", "energy_above_hull_meV_per_atom": 0, "magnetic_order_without_4f_moments": "none"}, "notes_on_the_results": {"notes": ["Within 1.5 eV of the Fermi level the density of states, per eV and atom and averaged over about 0.1 eV, is highest (1.20) at −0.50 eV. It stays above half of that from −0.68 to +0.03 eV. Within 1.5 eV of the Fermi level it is lowest (0.15) at +1.45 eV."]}, "run_times": {"this_property": ["Our DFT code, r²SCAN single point with density of states (5 atoms, 10×10×10 k-mesh, 18×18×18 k-mesh for the density of states): 30 s on 4 vCPUs (AMD EPYC)."]}}